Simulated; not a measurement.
{"formula": "Fe2CoAuN", "space_group": "P4/mmm", "property": "plasma frequency and Fermi velocity", "method": {"name": "r²SCAN", "program": "The DFT code and BoltzTraP2 26.3.1", "known_error": "In our tests on 28 metals, its plasma frequencies missed the measured ones by 13% in the median and were mostly too high, most of all in the magnets Fe and FeSn, at 1.7 and 2.6 times the measured."}, "notes": ["BoltzTraP2 interpolated the bands from 320 irreducible k-points. The sums over the Fermi surface are at 300 K, without spin–orbit coupling. The plasma frequency is Drude's, unscreened. All electrons are taken to have one mean free path λ, which isn't calculated. Correlations that make electrons heavier are left out.", "These are the figures of the magnetic order that is given, and can change much with that order.", "The remaining notes are on the crystal's structure and ground state.", "r²SCAN can give a metal moments that are too large, or that the real one lacks, and can choose the wrong order."], "structure": {"cell": {"a": 3.866, "c": 3.871}, "sites": [["Fe", "2e", 0, 0.5, 0.5], ["Co", "1a", 0, 0, 0], ["Au", "1c", 0.5, 0.5, 0], ["N", "1b", 0, 0, 0.5]], "relaxed_in": "r²SCAN", "starting_structure": "a calculated one from the Alexandria database"}, "values": {"plasma_frequency_eV": 3.58, "rms_fermi_velocity_1e5_m_per_s": 2.87, "resistivity_times_mean_free_path_1e-16_ohm_m2": 13.7, "lowest_plasma_frequency_eV": 3.44, "highest_plasma_frequency_eV": 3.64, "resistivity_times_mean_free_path_along_best_axis_1e-16_ohm_m2": 13.6, "resistivity_times_mean_free_path_along_worst_axis_1e-16_ohm_m2": 13.9, "spin_polarisation_of_current_percent": 5}, "ground_state": {"method": "r²SCAN", "program": "dft", "energy_above_hull_meV_per_atom": 89, "magnetic_order": "ferromagnetic"}, "notes_on_the_results": {"notes": ["The plasma frequency is 3.64 eV in the ab plane and 3.44 along c, with a root mean square of 3.58.", "The resistivity times λ is 13.6 × 10⁻¹⁶ Ω m² in the ab plane and 13.9 along c, with a harmonic mean of 13.7.", "The mean plasma frequency is 2.59 eV for the majority spin and 2.47 eV for the minority spin, which add in squares. In these sums the two spins have 0.07 and 0.62 states per eV and atom, with root-mean-square velocities of 6.66 and 2.08 × 10⁵ m/s. With one relaxation time, the current's spin polarisation is 5%, in favour of the majority spin.", "The remaining notes are on the crystal's structure and ground state.", "The search of magnetic orders also led to another form, with space group Pmmm and 11.62 Å³ per atom, which is 3 meV per atom lower."]}, "run_times": {"this_property": ["r²SCAN single point with band energies (5 atoms, 1,458 k-points, bands at 128 k-points, spin-polarised): 24 s on 4 vCPUs (AMD EPYC).", "r²SCAN single point with band energies, 2 runs (5 atoms, 1,458 k-points, bands at 320 k-points, spin-polarised): 11 to 12 s each on 16 vCPUs (AMD EPYC).", "BoltzTraP2, band interpolation and Boltzmann transport, 2 runs (5 atoms, 8 bands): 13 s (128 irreducible k-points) and 14 s (320 irreducible k-points) on 4 vCPUs (AMD EPYC).", "Together these used 9.5 vCPU-minutes."]}}